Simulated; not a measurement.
{"formula": "AgSnSe", "space_group": "P2_1/c", "property": "Mössbauer parameters", "of": {"nucleus": "119Sn"}, "method": {"name": "r²SCAN+rVV10", "program": "dft", "known_error": "In our tests its isomer shifts missed 27 measured ones by 0.12 mm/s on average, and its splittings were typically a quarter off, and too large for tin(II)."}, "notes": ["The parameters are for atoms at rest. Velocities are for the γ ray of 23.87 keV. The splitting has the sign of eQVzz, for the excited level's tabulated quadrupole moment Q of −132 mb (Stone, IAEA, INDC(NDS)-0833, 2021).", "The isomer shift is against CaSnO₃ or SnO₂, from the density at the nucleus by a straight line that is fitted to the measured shifts of 27 sites. How well it ranks similar crystals hasn't been tested.", "Spin–orbit coupling is left out, which can move the gradients at and beside Sn. In our tests it moved some heavy elements' by next to nothing, and Bi's in Bi₂Se₃ by over half."], "structure": {"cell": {"a": 7.013, "b": 6.925, "c": 7.01, "beta": 119.81}, "sites": [["Ag", "4e", 0.2339, 0.2484, 0.2587], ["Sn", "4e", 0.4004, 0.6128, 0.7488], ["Se", "4e", 0.1496, 0.6203, 0.3025]], "relaxed_in": "r²SCAN+rVV10", "starting_structure": "a calculated one from the Alexandria database"}, "values": {"sites": {"Sn": {"isomer_shift_mm_per_s": 2.67, "quadrupole_splitting_mm_per_s": 1.43, "Vzz_1e21_V_per_m2": -16.4, "asymmetry": 0.57, "Vzz_axis": "at 87° to its shortest bond (to Se)"}}}, "ground_state": {"method": "r²SCAN+rVV10", "program": "dft", "energy_above_hull_meV_per_atom": 112, "magnetic_order": "none"}, "notes_on_the_results": {"notes": ["By Löwdin's projections, Sn's valence shell holds 1.68 s and 2.31 p electrons, of which the p orbital along the axis of Vzz holds 0.97 electrons, and the two across it 0.67 each on average. These counts move charge from anions to cations, so they compare only between sites with like neighbours, and to about 0.03 electron. In our tests such counts followed large changes of a gradient, but not always those of about 10%. In a few test crystals an s electron was worth about +3.6 mm/s of shift, and a p electron −0.4."]}, "run_times": {"this_property": ["r²SCAN+rVV10 single point with electric field gradients, 2 runs (12 atoms): 27 s (288 k-points) and 74 s (9×9×9 k-mesh) on 16 vCPUs (Intel Xeon).", "r²SCAN+rVV10 single point (12 atoms, 288 k-points): 24 s on 16 vCPUs (Intel Xeon).", "Together these used 33 vCPU-minutes."]}}